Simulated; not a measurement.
{"formula": "BaHBr", "space_group": "P4/nmm", "property": "relaxed structure and formation energy", "method": {"name": "r²SCAN+rVV10", "program": "dft", "known_error": "On compounds with a large volume per atom in our tests, it missed measured formation enthalpies by 0.06 eV per atom and volumes by 1.7% on average. Its competing phases and elements may have used one too. Put on one zero, their energies agreed within 0.13 meV per atom in nine of ten, but about one magnetic run in fifty ended in another state."}, "notes": ["A learned potential took the relaxation's first steps, and DFT finished it. No distortion of lower symmetry was looked for, except any that an order of spins or orbitals brings, so the crystal may be unstable against one.", "The hull is built from a list of measured and predicted phases of these elements, in the same method. Most of those were relaxed by a learned potential and then loosely by DFT, which in a few left the potential's cell as it was.", "The formation energy leaves out zero-point energy, which matters with so much hydrogen.", "The formation energy is relative to bcc Ba, H₂ molecules and solid Br₂.", "Our list of phases has no other structure of this formula, so none was compared.", "The gap in r²SCAN+rVV10 is typically 20 to 30% too narrow, by our tests."], "values": {"formation_energy_eV_per_atom": -1.693, "energy_above_hull_meV_per_atom": 0, "cohesive_energy_eV_per_atom": 3.71, "band_gap_eV": 3.43, "gap_is_direct": true, "least_direct_gap_eV": 3.43, "density_g_per_cm3": 4.85, "volume_Å3_per_atom": 24.92, "magnetic_order": "none", "dimensions_of_bonding": 3, "is_polar": false, "nearest_neighbours_Å": {"Ba–H": 2.67, "Ba–Br": 3.38}, "neighbours": {"Ba": "4 H at 2.67 Å and 5 Br (4 at 3.38 and 1 at 3.39 Å) [1 more Br at 3.93 Å]", "H": "4 Ba at 2.67 Å", "Br": "5 Ba (4 at 3.38 and 1 at 3.39 Å)"}, "lowest_mixture_of_other_formulas": [{"formula": "Ba2H3Br", "space_group": "P-3m1", "share_of_atoms": 0.667, "formation_energy_eV_per_atom": -1.186}, {"formula": "BaBr2", "space_group": "Pnma", "share_of_atoms": 0.333, "formation_energy_eV_per_atom": -2.556, "structure_is_from": "the Materials Project"}], "energy_above_that_mixture_meV_per_atom": -50}, "measured": ["Measured at an unlisted temperature: a = 4.532 Å and c = 7.390 Å (Beck and Limmer, Zeitschrift für anorganische und allgemeine Chemie 502, 185, 1983; COD 1534959). The relaxed volume is 1.5% smaller. In the measured cell, the relaxed fractional coordinates put every atom within 0.02 Å of its measured place.", "Measured: density 4.73 g/cm³ (PbClF type, 298 K).", "Measured: density 4.69 g/cm³ (PbFCl type).", "Measured: volume 25.30 Å³/atom (diffraction)."], "structure": {"origin_choice": 2, "cell": {"a": 4.52, "c": 7.32}, "sites": [["Ba", "2c", 0.25, 0.25, 0.1943], ["H", "2a", 0.75, 0.25, 0], ["Br", "2c", 0.25, 0.25, 0.6568]], "relaxed_in": "r²SCAN+rVV10", "before_relaxation": {"source": "a measured one from the Crystallography Open Database", "space_group": "P4/nmm", "origin_choice": 2, "cell": {"a": 4.532, "c": 7.39}, "sites": [["Ba", "2c", 0.25, 0.25, 0.196], ["H", "2a", 0.75, 0.25, 0], ["Br", "2c", 0.25, 0.25, 0.6556]]}}, "notes_on_the_results": {"notes": ["Through its 4 H and 5 Br, Ba shares faces with 4 Ba, edges with 8 Ba, and corners with 4 Ba.", "The relaxed crystal is itself among the listed phases, one from the Materials Project, and the Materials Project or the COD lists a sample in its space group.", "No moments survive from a start with parallel spins.", "The band gap is direct, at Z."]}, "run_times": {"relaxation_and_ground_state": ["r²SCAN+rVV10 single point, 2 runs (6 atoms): 4 s (75 k-points, spin-polarised) and 5 s (256 k-points) on 4 vCPUs (AMD EPYC).", "r²SCAN+rVV10 relaxation (6 atoms, 75 k-points, 5 steps): 7 s on 4 vCPUs (AMD EPYC).", "r²SCAN+rVV10 single point with band energies, 2 runs (6 atoms, 64 k-points): 6 s (bands at 18 k-points) and 7 s (bands at 63 k-points) on 4 vCPUs (AMD EPYC).", "Together these used 1.9 vCPU-minutes."]}}